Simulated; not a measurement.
{"formula": "Tl2MnPdBr6", "space_group": "C2/m", "property": "effective masses", "method": {"name": "r²SCAN+U+rVV10 without spin–orbit coupling or phonons, as the bare bands' conductivity masses, averaged over each edge's carriers at 300 K", "program": "The DFT code and BoltzTraP2 26.3.1"}, "notes": ["A carrier's mass is the harmonic mean over directions.", "The distance to the next band is the least at one k-point, among the states within 0.1 eV of the edge.", "Spin–orbit coupling on its heavy atoms can change the masses markedly.", "The moments are held in their order, which a real crystal may have lost at 300 K. Another order, even of nearly the same energy, can halve or double a heavy mass.", "These masses can depend strongly on the U, and with the same U two codes differed by a quarter in one of our tests. Real carriers in such a crystal may hop as small polarons, which are left out.", "The remaining notes are on the crystal's structure and ground state.", "In our tests on five chlorides and bromides, the gap in r²SCAN with a U was up to 1.5 eV too narrow.", "r²SCAN+U+rVV10 can choose the wrong magnetic order, or give one to a crystal that really has none."], "caution": "Some of these results are doubtful; see the notes after them.", "structure": {"cell": {"a": 13.721, "b": 7.171, "c": 5.791, "beta": 96.07}, "sites": [["Tl", "4i", 0.3075, 0, 0.78], ["Mn", "2a", 0, 0, 0], ["Pd", "2d", 0, 0.5, 0.5], ["Br", "4i", 0.1717, 0, 0.2314], ["Br", "8j", 0.0842, 0.2628, 0.7509]], "relaxed_in": "r²SCAN+U+rVV10 (U = 1.7 eV on Mn)", "starting_structure": "a calculated one from the Alexandria database"}, "values": {"electron_mass_mₑ": 1.9, "electron_masses_by_direction_mₑ": {"along b": 0.76, "at 17° from [101]": 6.7, "at 27° from [10−1]": 11}, "electron_density_of_states_mass_mₑ": 4.6, "effective_density_of_conduction_states_at_300_K_per_cm3": 2.5e+20, "distance_to_the_next_conduction_band_of_its_spin_eV": 0.04, "hole_mass_mₑ": 5.5, "hole_masses_by_direction_mₑ": {"at 11° from [101]": 3.6, "along b": 6.2, "at 29° from c": 9.0}, "hole_density_of_states_mass_mₑ": 8.2, "effective_density_of_valence_states_at_300_K_per_cm3": 5.9e+20, "distance_to_the_next_valence_band_of_its_spin_eV": 0.11}, "ground_state": {"method": "r²SCAN+U+rVV10", "program": "dft", "energy_above_hull_meV_per_atom": 27, "magnetic_order": "antiferromagnetic"}, "notes_on_the_results": {"notes": ["The magnetic cell is twice as large as the crystal's primitive cell. That folds the bands, so the next band can be the same one, brought from another wavevector.", "The remaining notes are on the crystal's structure and ground state.", "The crystal's relaxation began in space group P-1 with 10 atoms in the primitive cell, and ended within 0.03 Å of the higher symmetry of space group C2/m."], "on_the_method": {"known_error": "We have no test on magnets or on bands as narrow as its holes', whose masses depend strongly on the functional and the U, and whose real carriers often hop as small polarons."}}, "run_times": {"this_property": ["r²SCAN+U+rVV10 single point with band energies, 6 runs (20 atoms, 80 k-points, spin-polarised): from 47 s (bands at 2 k-points) to 3.4 min (bands at 320 k-points) on 16 vCPUs (Intel Xeon), summing to 11 min.", "BoltzTraP2, band interpolation and Boltzmann transport (20 atoms, 12 bands, 561 irreducible k-points): 9 s on 4 vCPUs (AMD EPYC).", "Together these used 2.9 vCPU-hours."]}}